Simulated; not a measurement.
{"formula": "YNb2Co2", "space_group": "I4/mmm", "property": "relaxed structure and formation energy", "method": {"name": "r²SCAN", "program": "dft", "known_error": "On alloys and other crystals with few anions or none in our tests, it missed measured formation enthalpies by 0.05 eV per atom and volumes by 1.5% on average. Its competing phases and elements may have used any of our builds. Put on one zero, their energies agreed within 0.13 meV per atom in nine of ten, but about one magnetic run in fifty ended in another state."}, "notes": ["A learned potential took the relaxation's first steps, and DFT finished it. No distortion of lower symmetry was looked for, except any that an order of spins or orbitals brings, so the crystal may be unstable against one.", "The hull is built from a list of measured and predicted phases of these elements, in the same method. Most of those were relaxed by a learned potential and then loosely by DFT, which in a few left the potential's cell as it was.", "In our tests the cohesive energies of 22 transition metals missed by 0.4 eV per atom on average, and a compound carries its elements' errors in proportion.", "The states at the Fermi level are averaged over about 0.1 eV.", "The formation energy is relative to hcp Y (ferromagnetic in r²SCAN, unlike the real metal; the moments lower that metal by about 40 meV per Y atom), bcc Nb and ferromagnetic fcc Co (lower in r²SCAN than its usual form).", "Our list of phases has no other structure of this formula, so none was compared.", "r²SCAN puts the magnetic metals Cr, Fe and Co too low in energy beside many of their compounds, so one that has been made can seem unstable, most of all where that element is among its competing phases. In our tests, the formation energies of CoSb, Co₂P, Zr₂Co, HfCo₂, FeGe, FeSi and Cr₃Si lay about 0.1 to 0.2 eV per atom above measured ones, but those of Pt's alloys with Cr or Fe (CrPt₃, FePt, FePt₃ and Fe₃Pt) lay about as far below."], "values": {"formation_energy_eV_per_atom": -0.007, "energy_above_hull_meV_per_atom": 96, "cohesive_energy_eV_per_atom": 5.29, "band_gap_eV": 0.0, "states_at_fermi_level_per_eV_per_atom": 0.66, "unenhanced_sommerfeld_coefficient_mJ_per_K2_per_mol_of_atoms": 1.55, "density_g_per_cm3": 7.33, "volume_Å3_per_atom": 17.78, "magnetic_order": "none", "dimensions_of_bonding": 3, "is_polar": false, "nearest_neighbours_Å": {"Co–Co": 2.4, "Nb–Co": 2.47, "Y–Nb": 3.24}, "neighbours": {"Y": "8 Nb at 3.24 Å and 8 Co at 3.24 Å", "Nb": "4 Co at 2.47 Å, 4 Nb at 3.02 Å and 4 Y at 3.24 Å [distorted cuboctahedron]", "Co": "1 Co at 2.40 Å, 4 Nb at 2.47 Å and 4 Y at 3.24 Å"}, "lowest_mixture_of_other_formulas": [{"formula": "Nb2Co", "space_group": "I4/mcm", "share_of_atoms": 0.6, "formation_energy_eV_per_atom": -0.094, "structure_is_by_analogy": true}, {"formula": "YCo", "space_group": "R-3m", "share_of_atoms": 0.4, "formation_energy_eV_per_atom": -0.116, "structure_is_from": "the Materials Project"}], "energy_above_that_mixture_meV_per_atom": 96}, "structure": {"cell": {"a": 4.264, "c": 9.778}, "sites": [["Y", "2a", 0, 0, 0], ["Nb", "4d", 0, 0.5, 0.25], ["Co", "4e", 0, 0, 0.3775]], "relaxed_in": "r²SCAN", "before_relaxation": {"source": "a calculated one from the Alexandria database", "space_group": "I4/mmm", "cell": {"a": 4.296, "c": 9.831}, "sites": [["Y", "2a", 0, 0, 0], ["Nb", "4d", 0, 0.5, 0.25], ["Co", "4e", 0, 0, 0.3774]]}}, "notes_on_the_results": {"notes": ["No lower state came from starting with parallel or opposed spins."]}, "run_times": {"relaxation_and_ground_state": ["The learned potential PET-OMat, first guess at the structure, which DFT may not use (5 atoms): 7 s on 4 vCPUs (AMD EPYC).", "r²SCAN single point, 10 runs: from 6 s (5 atoms, 512 k-points, light settings) to 23 s (10 atoms, 256 k-points, spin-polarised, light settings) on 4 vCPUs (AMD EPYC), summing to 2.0 min.", "r²SCAN relaxation (5 atoms, 432 k-points, 5 steps): 14 s on 4 vCPUs (AMD EPYC).", "r²SCAN single point with band energies (5 atoms, 512 k-points, bands at 210 k-points): 14 s on 4 vCPUs (AMD EPYC).", "Together these used 10 vCPU-minutes."]}}